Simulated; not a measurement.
{"material": "amorphous SiO₂/largely crystalline HfO₂ with an oxide layer of 75% Ge and 25% Be", "family": "dipole layers between amorphous silica and largely crystalline hafnia", "design": {"dopant": "Ge", "codopant": "Be", "share": 25}, "added_cations_1e14_per_cm2": {"Be": 1.81, "Ge": 5.44}, "method": "Learned potentials made this structure. NEP89 quenched the two films, and PET-MAD relaxed them, and then, with every mass set to 25 u, melted the middle of the stack at 5000 K, held it at 3200 K for 4.5 ps, cooled it to 1400 K in 9 ps and then to 100 K, and relaxed it. r²SCAN at 500 eV (PAW, Γ point, dipole correction) then relaxed it for up to 12 steps, towards 0.12 eV/Å. Atoms tagged 0 stayed where the potentials put them, and those tagged 2 moved as one body. The undoped stacks' and crystalline oxides' values were calculated beforehand in the DFT code, with the same PAW files. A threshold shift is the vacuum step of a blank, which is the same stack with a layer of HfO₂, less this stack's.", "check_against_measurements": "This method missed its check: for six elements, differences between mean shifts were 0.32 V off, where 0.25 was allowed and predicting no change gives 0.44. That supports a large change's direction, and not its size. The other quantities are unchecked. No measured shift was compared for Be. No measured shift was compared for Ge.", "limits": "There is no silicon channel, gate metal or fixed charge, and the layer was put at the interface by hand. The potentials have no explicit long-range electrostatics. PET-MAD's energies favour large dipoles more than r²SCAN's do, so it probably exaggerates differences between layers. The slab's free faces can set its gap. The melt's height is fixed by an assumed volume for each oxide, which the added thickness mostly repeats.", "note": "This is one small glass. Its step scatters from glass to glass by 0.6 to 1.2 V, depending on the layer, so only the mean of many is a prediction. A state's shares are as the DFT code divides it among the atoms, and another division would give other shares.", "zero_of_the_shifts": "The blank only adds HfO₂ to HfO₂, which should shift nothing, yet its vacuum step lies 0.26 ± 0.05 V from that of the stack with no layer, for an unknown cause. So the zero of these shifts is unsure by about that much, and those from the blank were mostly more negative than the measured ones. This layer's mean shift is negative from the blank and positive from the stack with no layer, so the calculation doesn't show which way it moves a threshold.", "threshold_shift_of_all_cells_V": {"mean": -0.013, "standard_error": 0.083, "cells": 125, "mean_from_the_stack_with_no_layer": 0.26}, "r2SCAN": {"vacuum_step_hafnia_less_silica_eV": -1.569, "slab_gap_eV": 3.595, "highest_filled_state_shares": {"O": 0.93, "Si": 0.01, "Hf": 0.04, "Ge": 0.01, "Be": 0.01}, "lowest_empty_state_shares": {"O": 0.55, "Si": 0.03, "Hf": 0.08, "Ge": 0.32, "Be": 0.01}, "threshold_shift_V": 0.553, "largest_force_left_eV_per_angstrom": 0.075, "dopants": {"Be": {"effective_coordination_number": 3.17, "oxygen_bond_angstrom": 1.606, "share_of_its_oxygens_on_Si": 0.29, "share_of_its_oxygens_on_Hf": 0.57}, "Ge": {"effective_coordination_number": 3.92, "oxygen_bond_angstrom": 1.74, "share_of_its_oxygens_on_Si": 0.52, "share_of_its_oxygens_on_Hf": 0.38}}, "Si_O_Si_bridges": 41, "oxygens_on_one_Si": 14, "O_O_bonds": 0}, "structure_from_the_learned_potentials": {"cell_angstrom": [10.5, 10.5, 29.0], "elements": "O Si O O O Si Si Si Si O O Si O O O O Si O O O O O O Si O Si O O O O O Si O O O O Si O O Si O O Si O Si Si O O O Si Si Si Si O Si Si O Si O O O Si Si O O O O O O O O O O Hf O O O Hf Hf Hf O O O Hf O O O O Hf Hf Hf Hf O Hf Hf O O O O O Hf Hf O O O Hf Hf Hf O O O O O O O Hf O O O O O O O Hf O O Hf Hf Hf O O Hf O O O O Hf O O O O O O Hf Ge O O Ge Ge Ge O O O O O Ge O O O O Be Be Ge O O O", "tags": "1001110111111100000110001101011101111010101110000101000111010000011100012222111221212111111121221122212122212222111211122112121221112211221122121111111111111111111111", "positions_angstrom": [[3.989, 0.513, 15.076], [4.524, 10.298, 5.954], [1.972, 4.996, 6.5], [3.557, 0.07, 10.047], [4.7, 4.924, 10.731], [3.154, 1.339, 13.852], [3.104, 3.962, 7.071], [7.788, 0.919, 16.76], [6.726, 10.039, 12.1], [3.79, 1.322, 12.377], [9.625, 6.435, 14.874], [0.832, 10.024, 13.158], [5.898, 0.561, 11.135], [7.587, 4.472, 11.053], [4.598, 0.019, 7.592], [3.506, 0.895, 5.291], [0.924, 6.164, 6.966], [7.426, 4.479, 6.348], [9.435, 8.549, 8.664], [2.612, 6.453, 11.791], [8.093, 0.253, 12.513], [1.912, 10.171, 6.896], [0.801, 6.593, 8.535], [9.848, 1.529, 6.299], [6.833, 0.792, 15.466], [10.298, 5.624, 13.61], [3.828, 8.836, 5.73], [9.109, 2.404, 11.566], [4.62, 3.964, 6.404], [1.658, 0.752, 13.811], [7.169, 3.144, 13.366], [10.305, 7.431, 9.48], [3.237, 8.404, 8.249], [4.48, 2.501, 9.957], [5.828, 9.654, 13.403], [0.818, 8.117, 10.532], [4.428, 1.173, 10.89], [7.57, 10.186, 7.548], [0.246, 6.858, 12.695], [2.565, 8.672, 6.775], [0.076, 0.16, 11.883], [9.697, 3.078, 6.705], [8.23, 3.6, 12.273], [7.216, 8.749, 11.241], [6.196, 7.806, 10.399], [2.15, 1.126, 6.174], [9.974, 0.565, 7.612], [9.91, 5.659, 6.582], [6.497, 2.114, 6.935], [4.645, 4.047, 9.433], [7.138, 0.727, 6.364], [9.161, 0.799, 11.418], [8.919, 4.444, 7.054], [8.658, 4.427, 8.672], [4.135, 9.626, 8.877], [8.081, 5.427, 9.856], [5.431, 8.786, 9.378], [1.459, 7.56, 11.903], [6.092, 4.233, 8.55], [1.916, 8.894, 12.711], [2.488, 2.455, 7.07], [8.942, 10.105, 8.43], [6.124, 3.7, 7.006], [1.508, 7.546, 6.292], [8.492, 1.073, 5.519], [6.908, 6.572, 9.628], [8.82, 0.311, 9.903], [9.342, 6.386, 10.24], [3.309, 4.565, 8.536], [6.03, 0.002, 5.418], [0.724, 1.404, 5.442], [1.269, 3.302, 16.428], [3.588, 2.863, 21.891], [5.338, 3.98, 22.172], [0.092, 5.39, 21.69], [5.332, 5.351, 23.641], [6.157, 6.312, 15.576], [7.298, 0.695, 19.671], [7.042, 5.78, 19.654], [7.091, 1.397, 23.282], [7.089, 0.14, 21.7], [8.946, 1.59, 20.004], [1.837, 0.101, 23.654], [5.524, 3.251, 18.19], [7.086, 8.114, 21.882], [5.343, 9.533, 19.818], [1.981, 9.523, 19.999], [1.647, 0.535, 16.446], [1.869, 8.446, 18.128], [3.73, 0.43, 19.576], [10.26, 5.633, 19.609], [2.108, 2.997, 18.475], [3.577, 5.391, 21.69], [7.97, 5.874, 16.398], [8.842, 3.979, 22.175], [8.835, 5.354, 23.642], [3.67, 4.336, 18.223], [8.731, 8.241, 16.325], [8.844, 0.101, 23.652], [5.339, 0.102, 23.655], [5.336, 9.232, 22.182], [3.443, 5.842, 19.535], [3.585, 0.139, 21.698], [3.481, 9.82, 17.824], [0.091, 2.864, 21.893], [3.582, 6.642, 23.276], [1.839, 3.981, 22.178], [0.093, 0.496, 19.679], [0.09, 0.142, 21.694], [0.085, 8.116, 21.886], [5.342, 2.544, 23.701], [1.831, 7.794, 23.705], [8.771, 4.393, 20.048], [5.179, 7.41, 11.604], [5.422, 1.641, 19.63], [3.59, 1.394, 23.282], [5.636, 3.563, 15.725], [1.549, 6.83, 19.362], [7.046, 7.385, 18.152], [1.841, 2.544, 23.709], [5.336, 7.792, 23.704], [4.676, 5.16, 13.416], [5.218, 6.797, 19.779], [7.084, 6.644, 23.271], [3.321, 5.274, 15.741], [7.081, 5.39, 21.686], [5.228, 8.294, 18.165], [8.837, 9.232, 22.178], [0.091, 1.393, 23.282], [0.209, 2.08, 18.251], [6.844, 4.806, 17.902], [8.838, 8.329, 18.414], [7.093, 2.865, 21.888], [8.832, 7.794, 23.702], [5.523, 4.229, 20.015], [1.673, 4.328, 19.918], [1.834, 9.232, 22.179], [3.584, 8.115, 21.891], [2.024, 1.562, 19.86], [3.568, 7.223, 17.964], [1.835, 5.352, 23.652], [8.84, 2.544, 23.708], [8.75, 9.588, 20.076], [0.085, 6.646, 23.275], [0.357, 1.642, 16.562], [7.728, 10.174, 17.851], [1.172, 7.905, 16.318], [4.274, 6.005, 11.982], [4.997, 5.11, 15.144], [10.203, 8.086, 15.426], [9.263, 1.198, 16.078], [1.104, 4.797, 14.04], [8.212, 4.174, 15.597], [5.497, 8.973, 16.284], [0.053, 9.509, 18.252], [2.211, 4.106, 15.124], [9.309, 4.632, 12.904], [10.305, 9.356, 14.224], [8.842, 7.005, 20.041], [3.098, 2.858, 14.338], [7.077, 3.441, 14.869], [3.194, 0.574, 16.744], [5.594, 10.129, 15.048], [9.553, 6.205, 17.792], [7.178, 2.027, 17.785], [3.683, 1.813, 17.748]]}, "structure_after_r2SCAN": {"cell_angstrom": [10.5, 10.5, 29.0], "elements": "O Si O O O Si Si Si Si O O Si O O O O Si O O O O O O Si O Si O O O O O Si O O O O Si O O Si O O Si O Si Si O O O Si Si Si Si O Si Si O Si O O O Si Si O O O O O O O O O O Hf O O O Hf Hf Hf O O O Hf O O O O Hf Hf Hf Hf O Hf Hf O O O O O Hf Hf O O O Hf Hf Hf O O O O O O O Hf O O O O O O O Hf O O Hf Hf Hf O O Hf O O O O Hf O O O O O O Hf Ge O O Ge Ge Ge O O O O O Ge O O O O Be Be Ge O O O", "tags": "1001110111111100000110001101011101111010101110000101000111010000011100012222111221212111111121221122212122212222111211122112121221112211221122121111111111111111111111", "positions_angstrom": [[4.124, 0.792, 15.028], [4.524, 10.298, 5.954], [1.972, 4.996, 6.5], [3.588, 0.077, 10.061], [4.691, 4.924, 10.732], [3.256, 1.545, 13.795], [3.104, 3.962, 7.071], [7.902, 1.28, 16.662], [6.817, 10.138, 12.044], [3.902, 1.472, 12.331], [9.781, 6.669, 14.846], [0.945, 10.219, 13.055], [5.966, 0.622, 11.067], [7.59, 4.574, 11.051], [4.598, 0.019, 7.592], [3.506, 0.895, 5.291], [0.924, 6.164, 6.966], [7.426, 4.479, 6.348], [9.435, 8.549, 8.664], [2.688, 6.619, 11.705], [8.176, 0.368, 12.455], [1.912, 10.171, 6.896], [0.801, 6.593, 8.535], [9.848, 1.529, 6.299], [6.951, 1.102, 15.373], [10.365, 5.824, 13.551], [3.828, 8.836, 5.73], [9.148, 2.549, 11.539], [4.62, 3.964, 6.404], [1.779, 0.922, 13.737], [7.259, 3.319, 13.394], [10.333, 7.461, 9.475], [3.237, 8.404, 8.249], [4.496, 2.512, 9.888], [5.942, 9.805, 13.382], [0.862, 8.222, 10.452], [4.483, 1.211, 10.842], [7.57, 10.186, 7.548], [0.319, 7.053, 12.634], [2.565, 8.672, 6.775], [0.175, 0.367, 11.797], [9.697, 3.078, 6.705], [8.293, 3.751, 12.268], [7.29, 8.831, 11.197], [6.276, 7.871, 10.365], [2.15, 1.126, 6.174], [9.974, 0.565, 7.612], [9.91, 5.659, 6.582], [6.497, 2.114, 6.935], [4.649, 4.065, 9.417], [7.138, 0.727, 6.364], [9.226, 0.943, 11.36], [8.919, 4.444, 7.054], [8.658, 4.427, 8.672], [4.135, 9.626, 8.877], [8.116, 5.477, 9.832], [5.448, 8.806, 9.36], [1.535, 7.723, 11.827], [6.092, 4.233, 8.55], [2.007, 9.073, 12.595], [2.488, 2.455, 7.07], [8.942, 10.105, 8.43], [6.124, 3.7, 7.006], [1.508, 7.546, 6.292], [8.492, 1.073, 5.519], [6.973, 6.642, 9.567], [8.85, 0.376, 9.879], [9.391, 6.406, 10.245], [3.309, 4.565, 8.536], [6.03, 0.002, 5.418], [0.724, 1.404, 5.442], [1.369, 3.631, 16.33], [3.718, 3.361, 21.825], [5.468, 4.478, 22.107], [0.221, 5.888, 21.625], [5.461, 5.848, 23.576], [6.245, 6.628, 15.487], [7.418, 1.122, 19.586], [7.178, 6.207, 19.587], [7.221, 1.895, 23.216], [7.219, 0.638, 21.634], [9.053, 2.033, 19.912], [1.967, 0.598, 23.588], [5.643, 3.666, 18.12], [7.216, 8.612, 21.817], [5.478, 9.996, 19.787], [2.1, 9.989, 19.924], [1.788, 0.883, 16.39], [2.0, 8.884, 18.055], [3.853, 0.888, 19.516], [10.398, 6.079, 19.537], [2.217, 3.417, 18.388], [3.706, 5.888, 21.625], [8.066, 6.204, 16.329], [8.972, 4.476, 22.11], [8.965, 5.851, 23.577], [3.804, 4.745, 18.167], [8.844, 8.557, 16.232], [8.974, 0.599, 23.586], [5.469, 0.599, 23.59], [5.466, 9.729, 22.117], [3.564, 6.269, 19.457], [3.715, 0.637, 21.633], [3.641, 10.234, 17.781], [0.221, 3.361, 21.827], [3.712, 7.14, 23.21], [1.969, 4.479, 22.113], [0.196, 0.913, 19.608], [0.22, 0.639, 21.629], [0.214, 8.613, 21.82], [5.472, 3.041, 23.636], [1.961, 8.292, 23.64], [8.898, 4.856, 19.998], [5.31, 7.443, 11.591], [5.542, 2.094, 19.564], [3.72, 1.892, 23.216], [5.718, 3.894, 15.732], [1.67, 7.288, 19.295], [7.163, 7.789, 18.107], [1.971, 3.041, 23.643], [5.466, 8.289, 23.638], [4.722, 5.31, 13.387], [5.336, 7.236, 19.726], [7.213, 7.142, 23.206], [3.381, 5.561, 15.655], [7.211, 5.887, 21.621], [5.348, 8.713, 18.158], [8.966, 9.729, 22.113], [0.22, 1.89, 23.217], [0.34, 2.441, 18.167], [6.988, 5.196, 17.85], [8.955, 8.738, 18.329], [7.222, 3.362, 21.822], [8.962, 8.291, 23.637], [5.651, 4.687, 19.953], [1.801, 4.783, 19.828], [1.964, 9.729, 22.113], [3.714, 8.612, 21.826], [2.153, 2.029, 19.798], [3.692, 7.642, 17.906], [1.965, 5.849, 23.587], [8.97, 3.042, 23.643], [8.874, 10.037, 20.0], [0.214, 7.143, 23.21], [0.485, 1.977, 16.486], [7.862, 10.556, 17.767], [1.279, 8.254, 16.283], [4.322, 6.091, 11.919], [5.076, 5.42, 15.1], [10.325, 8.347, 15.358], [9.385, 1.553, 15.995], [1.18, 4.966, 13.897], [8.295, 4.501, 15.538], [5.645, 9.302, 16.261], [0.172, 9.906, 18.185], [2.321, 4.364, 14.998], [9.351, 4.838, 12.863], [10.406, 9.562, 14.112], [8.998, 7.464, 19.97], [3.172, 3.072, 14.251], [7.156, 3.727, 14.863], [3.33, 0.959, 16.698], [5.727, 10.41, 14.988], [9.646, 6.565, 17.73], [7.268, 2.392, 17.669], [3.784, 2.224, 17.669]]}, "run_times": ["melt and quench of 2 cells with the learned potential PET-MAD, 64 runs (166 atoms): 2,776 to 7,722 s each on 4 vCPUs (AMD EPYC, Intel Xeon).", "r²SCAN relaxation, 128 runs (166 atoms): 108 to 814 s each on 16 vCPUs (AMD EPYC, Intel Xeon).", "HSE06 single point, 4 runs (166 atoms): 473 to 689 s each on 16 vCPUs (AMD EPYC)."]}